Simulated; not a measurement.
{"formula": "C8H4N4S2", "space_group": "P2_1/c", "property": "spin–orbit splittings at the band edges", "method": {"name": "r²SCAN with spin–orbit coupling", "program": "dft", "known_error": "In our tests on 11 semiconductors with no atom heavier than tellurium, r²SCAN's split-off energies were typically 5% under the measured ones (in Carrier and Wei, arXiv:cond-mat/0403409), while its gaps are usually too narrow, and its spin splittings have had only one test against measurement (Sakano et al., arXiv:1205.3005)."}, "notes": ["The bands, and so the gap, were made self-consistent with spin–orbit coupling, with no atom moved.", "The crystal has an inversion, which with time reversal keeps every level twofold, so no band's spins are split."], "caution": "The crystal's structure or ground state is in some doubt; see the notes after the results.", "structure": {"cell": {"a": 3.836, "b": 7.757, "c": 14.121, "beta": 98.11}, "sites": [["C", "4e", 0.089, 0.1487, 0.184], ["C", "4e", 0.1021, 0.1074, 0.5943], ["C", "4e", 0.1194, 0.6878, 0.9806], ["C", "4e", 0.1375, 0.5715, 0.3888], ["H", "4e", 0.1796, 0.0811, 0.25], ["H", "4e", 0.2404, 0.0574, 0.8821], ["N", "4e", 0.2043, 0.1903, 0.6757], ["N", "4e", 0.2406, 0.6545, 0.4706], ["S", "4e", 0.2713, 0.6034, 0.0946]], "relaxed_in": "r²SCAN+rVV10", "starting_structure": "a measured one from the Crystallography Open Database"}, "values": {"r²SCAN_gap_without_the_coupling_eV": 1.97, "r²SCAN_gap_with_the_coupling_eV": 1.97, "valence_top_at": "Γ", "conduction_bottom_at": "Γ", "valence_spin_splitting_meV": 0, "valence_spin_splitting_coefficient_α_eV_Å": 0, "conduction_spin_splitting_meV": 0, "conduction_spin_splitting_coefficient_α_eV_Å": 0}, "ground_state": {"method": "r²SCAN+rVV10", "program": "dft", "energy_above_hull_meV_per_atom": 298, "magnetic_order": "none"}, "notes_on_the_results": {"notes": ["Without the coupling, neither edge is a threefold level that lies clear of the other bands, so no split-off energy is given.", "The remaining notes are on the crystal's structure and ground state.", "In our tests on crystals of molecules, so narrow a gap in r²SCAN+rVV10 was typically 25 to 40% narrower than HSE06's, which may itself be too narrow."]}, "run_times": {"this_property": ["r²SCAN single point (36 atoms, 24 k-points): 8 s on 4 vCPUs (AMD EPYC).", "r²SCAN single point (36 atoms, 96 k-points): 13 s on 16 vCPUs (Intel Xeon).", "r²SCAN single point with band energies, 2 runs (36 atoms, 24 k-points): 7 s (bands at 5 k-points) and 8 s (bands at 62 k-points) on 16 vCPUs.", "r²SCAN+SOC single point with band energies (36 atoms, 24 k-points, with a search for the band edges over many further k-points): 45 s on 16 vCPUs (Intel Xeon).", "Together these used 20 vCPU-minutes."]}}